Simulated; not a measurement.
{"series": "a molecule that passivates one dangling bond and frees an H atom (at H112, a dangling bond on As, backed by two Ga and one In) in a stack of Al₂O₃ on In₀.₅Ga₀.₅As(110), by the molecule", "what_changes": "the molecule", "about": "These values are gathered from the members' own records, and the series may have further members that aren't given here. A pair of members is compared in the methods that have both. The methods disagree on it if two put it in opposite orders, each by more than any stated margin, and it's otherwise too close to tell if one is within that margin. Signs are counted likewise. A percentage is null where the mean size is within the margin. Agreement between methods doesn't show that they're right.", "quantities": [{"quantity": "the reverse barrier, in eV", "methods_and_checks": ["Plane-wave PAW DFT, with waves that fade out about a cutoff of 510 eV and end at 561, the one k-point (¼, ¼, ¼) and 0.01 eV of Gaussian smearing. A learned potential proposed each route, and r²SCAN and HSE06 each relaxed its ends and its elastic band, unless a member's note says otherwise. The other hybrids are single points on HSE06's path, and the other functionals on r²SCAN's. Each member has its own lowest route, so the partner atoms can differ, as well as what the series changes. A route has a start and an end. Each is this route's own local minimum, with the reactants or the products side by side, and their lowest form can lie well under it. A site alone was relaxed once from the clean stack's structure, with no search for lower forms. Against 10 measured activation energies of H₂'s reaction with dangling bonds and of the H's loss, with zero-point terms, HSE06 was 0.35 eV off on average (16% of their size). That missed our marks, but beat predicting no change between like cases. The others' mean misses were: HISS 0.36 eV (17%), r²SCAN 0.39 eV (18%). At the Si and Ge of a channel, its barriers counted from H₂ in the gas were on average 0.33 eV too low (21%), and its energies to free an H atom 0.48 eV too high (18%). Some of the measured barriers count from H₂ dissolved in the oxide, which could move that first error by 0.1 eV (6%) either way. Those are all in Si, SiGe, SiC or SiO₂, and no other material's, passivant's or step's energy was checked. On Al₂O₃ on In₀.₅Ga₀.₅As(110): Its faces' As was allowed to bond to the film's metal but not to O, which sets a large dipole. Six As and two Ga atoms there are threefold. In HSE06 the film's bands, and probably its defects' levels with them, lie 1.5 eV lower against the channel than on a cation-terminated (001) face, and the barrier for electrons is 1.2 eV in place of 2.8. Measured barriers are nearer the latter."], "members": [{"member": "H₂O", "note": "In HSE06 and r²SCAN the H that is given off ends bonded to Al163, and not as a free atom. In HSE06 and r²SCAN the program warned that an end may lie above its minimum, which would make the barrier from it too low. In HSE06 the path from the end has to climb at least 0.96 eV out of a well past the top, which is more than its barrier. So no rate is given that way. In HSE06 the path passes a well of at least 0.96 eV, so it is more than one step, and only one of its tops was climbed. In HSE06 the path dips at least 0.90 eV under its start on that side of the top, so the barrier from that dip is higher. In r²SCAN the path from the end has to climb at least 1.04 eV out of a well past the top, which is more than its barrier. So no rate is given that way. In r²SCAN the path passes a well of at least 1.04 eV, so it is more than one step, and only one of its tops was climbed. In r²SCAN the path dips at least 0.83 eV under its start on that side of the top, so the barrier from that dip is higher.", "HSE06": 0.38, "HISS": 0.52, "LC-ωPBE": 0.66, "r²SCAN": 0.22, "r²SCAN+rVV10": 0.21, "RPBE": 0.12}, {"member": "NH₃", "note": "In HSE06 and r²SCAN the H that is given off ends bonded to Al163, and not as a free atom. In HSE06 and r²SCAN the program warned that an end may lie above its minimum, which would make the barrier from it too low. In HSE06 the path passes a well of at least 0.55 eV, so it is more than one step, and only one of its tops was climbed. In HSE06 the path dips at least 0.55 eV under its start on that side of the top, so the barrier from that dip is higher. In r²SCAN the path passes a well of at least 0.69 eV, so it is more than one step, and only one of its tops was climbed. In r²SCAN the path dips at least 0.69 eV under its start on that side of the top, so the barrier from that dip is higher.", "HSE06": 0.87, "HISS": 1.02, "LC-ωPBE": 1.16, "r²SCAN": 0.85, "r²SCAN+rVV10": 0.83, "RPBE": 0.73}], "agreement": {"margin": 0.05, "all methods": {"on_each_member's_sign": {"agree": 2, "disagree": 0}, "on_each_pair's_order": {"agree": 1, "disagree": 0}}, "HISS against HSE06": {"on_each_member's_sign": {"agree": 2, "disagree": 0}, "on_each_pair's_order": {"agree": 1, "disagree": 0}, "mean_difference": 0.145, "mean_absolute_difference_as_percent_of_the_mean_size": 23.2, "mean_absolute_difference_in_changes_between_members_as_percent_of_their_mean_size": 2.0}, "LC-ωPBE against HSE06": {"on_each_member's_sign": {"agree": 2, "disagree": 0}, "on_each_pair's_order": {"agree": 1, "disagree": 0}, "mean_difference": 0.285, "mean_absolute_difference_as_percent_of_the_mean_size": 45.6, "mean_absolute_difference_in_changes_between_members_as_percent_of_their_mean_size": 2.0}, "r²SCAN against HSE06": {"on_each_member's_sign": {"agree": 2, "disagree": 0}, "on_each_pair's_order": {"agree": 1, "disagree": 0}, "mean_difference": -0.09, "mean_absolute_difference_as_percent_of_the_mean_size": 14.4, "mean_absolute_difference_in_changes_between_members_as_percent_of_their_mean_size": 28.6}, "r²SCAN+rVV10 against HSE06": {"on_each_member's_sign": {"agree": 2, "disagree": 0}, "on_each_pair's_order": {"agree": 1, "disagree": 0}, "mean_difference": -0.105, "mean_absolute_difference_as_percent_of_the_mean_size": 16.8, "mean_absolute_difference_in_changes_between_members_as_percent_of_their_mean_size": 26.5}, "RPBE against HSE06": {"on_each_member's_sign": {"agree": 2, "disagree": 0}, "on_each_pair's_order": {"agree": 1, "disagree": 0}, "mean_difference": -0.2, "mean_absolute_difference_as_percent_of_the_mean_size": 32.0, "mean_absolute_difference_in_changes_between_members_as_percent_of_their_mean_size": 24.5}}}, {"quantity": "the top's height over the separated reactants, with the site neutral, any molecule in the gas and any carrier at the band edge of In₀.₅Ga₀.₅As, in eV", "methods_and_checks": ["Plane-wave PAW DFT, with waves that fade out about a cutoff of 510 eV and end at 561, the one k-point (¼, ¼, ¼) and 0.01 eV of Gaussian smearing. A learned potential proposed each route, and r²SCAN and HSE06 each relaxed its ends and its elastic band, unless a member's note says otherwise. The other hybrids are single points on HSE06's path, and the other functionals on r²SCAN's. Each member has its own lowest route, so the partner atoms can differ, as well as what the series changes. A route has a start and an end. Each is this route's own local minimum, with the reactants or the products side by side, and their lowest form can lie well under it. A site alone was relaxed once from the clean stack's structure, with no search for lower forms. Against 10 measured activation energies of H₂'s reaction with dangling bonds and of the H's loss, with zero-point terms, HSE06 was 0.35 eV off on average (16% of their size). That missed our marks, but beat predicting no change between like cases. The others' mean misses were: HISS 0.36 eV (17%), r²SCAN 0.39 eV (18%). At the Si and Ge of a channel, its barriers counted from H₂ in the gas were on average 0.33 eV too low (21%), and its energies to free an H atom 0.48 eV too high (18%). Some of the measured barriers count from H₂ dissolved in the oxide, which could move that first error by 0.1 eV (6%) either way. Those are all in Si, SiGe, SiC or SiO₂, and no other material's, passivant's or step's energy was checked. On Al₂O₃ on In₀.₅Ga₀.₅As(110): Its faces' As was allowed to bond to the film's metal but not to O, which sets a large dipole. Six As and two Ga atoms there are threefold. In HSE06 the film's bands, and probably its defects' levels with them, lie 1.5 eV lower against the channel than on a cation-terminated (001) face, and the barrier for electrons is 1.2 eV in place of 2.8. Measured barriers are nearer the latter."], "members": [{"member": "H₂O", "note": "In HSE06 and r²SCAN the H that is given off ends bonded to Al163, and not as a free atom. In HSE06 and r²SCAN the program warned that an end may lie above its minimum, which would make the barrier from it too low. In HSE06 the path from the end has to climb at least 0.96 eV out of a well past the top, which is more than its barrier. So no rate is given that way. In HSE06 the path passes a well of at least 0.96 eV, so it is more than one step, and only one of its tops was climbed. In HSE06 the path dips at least 0.90 eV under its start on that side of the top, so the barrier from that dip is higher. In r²SCAN the path from the end has to climb at least 1.04 eV out of a well past the top, which is more than its barrier. So no rate is given that way. In r²SCAN the path passes a well of at least 1.04 eV, so it is more than one step, and only one of its tops was climbed. In r²SCAN the path dips at least 0.83 eV under its start on that side of the top, so the barrier from that dip is higher.", "r²SCAN": 1.22, "r²SCAN+rVV10": 0.99, "RPBE": 2.1}, {"member": "NH₃", "note": "In HSE06 and r²SCAN the H that is given off ends bonded to Al163, and not as a free atom. In HSE06 and r²SCAN the program warned that an end may lie above its minimum, which would make the barrier from it too low. In HSE06 the path passes a well of at least 0.55 eV, so it is more than one step, and only one of its tops was climbed. In HSE06 the path dips at least 0.55 eV under its start on that side of the top, so the barrier from that dip is higher. In r²SCAN the path passes a well of at least 0.69 eV, so it is more than one step, and only one of its tops was climbed. In r²SCAN the path dips at least 0.69 eV under its start on that side of the top, so the barrier from that dip is higher.", "r²SCAN": 1.92, "r²SCAN+rVV10": 1.63, "RPBE": 2.89}], "agreement": {"margin": 0.05, "all methods": {"on_each_member's_sign": {"agree": 2, "disagree": 0}, "on_each_pair's_order": {"agree": 1, "disagree": 0}}, "r²SCAN+rVV10 against r²SCAN": {"on_each_member's_sign": {"agree": 2, "disagree": 0}, "on_each_pair's_order": {"agree": 1, "disagree": 0}, "mean_difference": -0.26, "mean_absolute_difference_as_percent_of_the_mean_size": 16.6, "mean_absolute_difference_in_changes_between_members_as_percent_of_their_mean_size": 8.6}, "RPBE against r²SCAN": {"on_each_member's_sign": {"agree": 2, "disagree": 0}, "on_each_pair's_order": {"agree": 1, "disagree": 0}, "mean_difference": 0.925, "mean_absolute_difference_as_percent_of_the_mean_size": 58.9, "mean_absolute_difference_in_changes_between_members_as_percent_of_their_mean_size": 12.9}}}]}